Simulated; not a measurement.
{"series": "Co(acac)3* → Co(acac)2* + acac* (acac is acetylacetonate, C5H7O2) on CoSi₂(111)", "what_changes": "the layer that covers the face", "about": "These values are gathered from the members' own records, and the series may have further members that aren't given here. A pair of members is compared in the methods that have both. The methods disagree on it if two put it in opposite orders, each by more than any stated margin, and it's otherwise too close to tell if one is within that margin. Signs are counted likewise. A percentage is null where the mean size is within the margin. Agreement between methods doesn't show that they're right.", "quantities": [{"quantity": "the top above the free molecule, in eV", "methods_and_checks": ["Plane-wave PAW DFT. rev-vdW-DF2 made the structures and vibrations, from starts that learned potentials proposed, and r²SCAN+rVV10, optB88-vdW and RPBE are single points on those structures. optB88-vdW is close kin to rev-vdW-DF2, so their agreement shows little. RPBE has no dispersion, so it binds large fragments too weakly, to the slab and to each other. A star marks what is adsorbed. Energies are electronic, with no zero-point energy unless they say so. PET-MAD ran with D3 dispersion. A covered cell keeps its whole layer, and no barrier to getting through that is counted. Against 15 barriers of small molecules on Ru, Rh, Ir and NiAl, derived from measurements (three are those of functionals that match molecular beams, one of them RPBE), the mean absolute error was 0.41 eV (46% of the mean size) in rev-vdW-DF2, 0.50 (55%) in r²SCAN+rVV10, 0.35 (39%) in optB88-vdW and 0.16 (18%) in RPBE. On average rev-vdW-DF2 put the 7 from the gas 0.56 eV (77%) too low, the 5 splittings on the surface 0.29 eV (31%) too low and the 3 recombinations 0.28 eV (22%) too high. In rev-vdW-DF2, 29 differences between them of over 0.2 eV (0.87 on average) were 58% off, and 86% had the right sign. So rev-vdW-DF2 missed our pass mark (0.2 eV and 25%, with differences under 50% off and 85% right in sign). RPBE met it. Trends between faces are barely tested. No measured case had a halogen, a precursor or a large ligand, or was on Mo or a silicide. That check is of clean faces. Among spectators only two values were checked, water's binding among O on Ru and CO's barrier to burning among O on Rh (with 0.44 of a layer, against the measured 0.5), and the mean absolute error was 0.18 eV (20% of the mean size) in rev-vdW-DF2, 0.33 (37%) in r²SCAN+rVV10, 0.18 (21%) in optB88-vdW and 0.27 (30%) in RPBE. These are too few for a pass."], "members": [{"member": "none", "note": "The reactants are still whole on both sides of this saddle, so it only changes how they're bound. ", "rev-vdW-DF2": -0.22, "r²SCAN+rVV10": -0.28, "optB88-vdW": -0.5, "RPBE": 1.59}, {"member": "Si*, 6 in the cell, or 4.0 a nm²", "note": "The reactants are still whole on both sides of this saddle, so it only changes how they're bound. Its own record lists doubts.", "rev-vdW-DF2": -1.06, "r²SCAN+rVV10": -1.2, "optB88-vdW": -1.41, "RPBE": 0.66}, {"member": "Co*, 9 in the cell, or 6.1 a nm²", "note": "On the lowest proposed path DFT couldn't converge this step's saddle, so the barrier is only an estimate, which may be too high or too low. Its own record lists doubts.", "rev-vdW-DF2": -1.14, "r²SCAN+rVV10": -1.56, "optB88-vdW": -1.18, "RPBE": 1.93}, {"member": "H*, 9 in the cell, or 6.1 a nm²", "note": "The reactants are still whole on both sides of this saddle, so it only changes how they're bound. ", "r²SCAN+rVV10": 0.18, "optB88-vdW": -0.11, "RPBE": 2.1}, {"member": "Si*, 24 in the cell, or 16.1 a nm²", "note": "Its own record lists doubts.", "rev-vdW-DF2": -0.83, "r²SCAN+rVV10": -1.25, "optB88-vdW": -1.13, "RPBE": 1.72}]}]}